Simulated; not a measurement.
{"formula": "Nb5V5Si6", "space_group": "Pm", "property": "Bader charges", "method": {"name": "r²SCAN, with Bader's analysis of the density", "program": "our DFT code", "known_error": "In our tests on over 100 crystals, our DFT code's and VASP's mean charges of an element differed by 0.01 e in the median, and by about 0.3 e at most, in perchlorates, where our DFT code's match a calculation with all the electrons."}, "notes": ["Sites are numbered by element in the order of the structure's list, and are given only where an element's atoms differ by 0.05 e or more.", "A Bader charge is not an oxidation state: in a salt it's usually smaller, and in an alloy it also counts how the atoms share the space.", "Our own script averages the atoms' charges, and gives any maximum of the density on a bond between two like atoms of a non-metal or metalloid to those atoms.", "Electrons between the atoms, as in an electride, count as an atom's unless the density has a maximum there.", "The remaining notes are on the crystal's structure and ground state.", "r²SCAN can give a metal moments that are too large, or that the real one lacks, and can choose the wrong order."], "caution": "The crystal's structure or ground state is in some doubt; see the notes after the results.", "structure": {"cell": {"a": 7.21, "b": 4.944, "c": 7.399, "beta": 118.85}, "sites": [["Nb", "1a", 0, 0, 0], ["Nb", "1a", 0.2229, 0, 0.7549], ["Nb", "1a", 0.477, 0, 0.2559], ["Nb", "1b", 0.2211, 0.5, 0.2553], ["Nb", "1b", 0.4414, 0.5, 0.0037], ["V", "1b", 0.9652, 0.5, 0.7487], ["V", "2c", 0.5532, 0.2504, 0.6696], ["V", "2c", 0.8874, 0.2504, 0.3327], ["Si", "1a", 0.2213, 0, 0.4055], ["Si", "1a", 0.6314, 0, 0.0018], ["Si", "1a", 0.8206, 0, 0.6009], ["Si", "1b", 0.2143, 0.5, 0.6032], ["Si", "1b", 0.6301, 0.5, 0.4122], ["Si", "1b", 0.8151, 0.5, 0.9971]], "relaxed_in": "r²SCAN", "starting_structure": "a calculated one from the Alexandria database"}, "values": {"mean_charges_e": {"Nb": 0.76, "V": 0.8, "Si": -1.3}, "charges_of_unlike_sites_e": {"Nb1": 0.8, "Nb2": 0.73, "Nb3": 0.74, "Nb4": 0.75, "Nb5": 0.8}, "mean_basin_volumes_Å3": {"Nb": 15.3, "V": 10.5, "Si": 17.0}}, "ground_state": {"method": "r²SCAN", "program": "our DFT code", "energy_above_hull_meV_per_atom": 26, "magnetic_order": "ferromagnetic", "kind_of_order_is_decided_in_this_method": false}, "notes_on_the_results": {"notes": ["The remaining notes are on the crystal's structure and ground state.", "The crystal's relaxation began in space group Amm2 with 16 atoms in the primitive cell, and didn't keep that symmetry.", "The magnetic order is undecided, since the lowest states are too close to rank with confidence."]}, "run_times": {"this_property": ["Our DFT code, r²SCAN single point with Bader charges (32 atoms, 216 k-points, spin-polarised): 8.1 min on 16 vCPUs (AMD EPYC)."]}}